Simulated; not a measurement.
{"formula": "LiAgHg2Br6", "space_group": "R-3", "property": "spin–orbit splittings at the band edges", "method": {"name": "r²SCAN with spin–orbit coupling", "program": "dft", "known_error": "In our tests on 11 semiconductors with no atom heavier than tellurium, r²SCAN's split-off energies were typically 5% under the measured ones (in Carrier and Wei, arXiv:cond-mat/0403409), while its gaps are usually too narrow, and its spin splittings have had only one test against measurement (Sakano et al., arXiv:1205.3005)."}, "notes": ["The bands, and so the gap, were made self-consistent with spin–orbit coupling, with no atom moved.", "The crystal has an inversion, which with time reversal keeps every level twofold, so no band's spins are split.", "The remaining notes are on the crystal's structure and ground state.", "r²SCAN+rVV10 puts Cu's and Ag's filled d levels too high, so such a compound's gap is typically 1 to 2 eV too narrow, and can close."], "values": {"r²SCAN_gap_without_the_coupling_eV": 1.62, "r²SCAN_gap_with_the_coupling_eV": 1.6, "valence_top_at": "Γ", "conduction_bottom_at": "Γ", "valence_spin_splitting_meV": 0, "valence_spin_splitting_coefficient_α_eV_Å": 0, "conduction_spin_splitting_meV": 0, "conduction_spin_splitting_coefficient_α_eV_Å": 0}, "structure": {"cell": {"a": 7.097, "c": 18.853}, "sites": [["Li", "3a", 0, 0, 0], ["Ag", "3b", 0, 0, 0.5], ["Hg", "6c", 0, 0, 0.2521], ["Br", "18f", 0.0113, 0.368, 0.7488]], "relaxed_in": "r²SCAN+rVV10", "starting_structure": "a calculated one from the Alexandria database"}, "ground_state": {"method": "r²SCAN+rVV10", "program": "dft", "energy_above_hull_meV_per_atom": 30, "magnetic_order": "none"}, "notes_on_the_results": {"notes": ["Without the coupling, neither edge is a threefold level that lies clear of the other bands, so no split-off energy is given."]}, "run_times": {"this_property": ["r²SCAN single point, 2 runs (10 atoms): 8 s (50 k-points) and 16 s (162 k-points) on 4 vCPUs (Intel Xeon).", "r²SCAN single point with band energies, 2 runs (10 atoms, 50 k-points): 11 s (bands at 3 k-points) and 21 s (bands at 40 k-points) on 4 vCPUs (Intel Xeon).", "r²SCAN+SOC single point with band energies (10 atoms, 50 k-points, with a search for the band edges over many further k-points): 21 s on 16 vCPUs (Intel Xeon).", "Together these used 9.3 vCPU-minutes."]}}